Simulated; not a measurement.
{"step": "SiICH3* → CH3* + SiI*", "face": "Mo₃Si(110)", "about": "Part of a network of reactions for the thermal atomic layer deposition of Mo3Si on itself. The slab was cut from the crystal at rev-vdW-DF2's lattice (a = 4.891 Å), and is 6.7 Å thick, with its lowest 44% of atoms held and Si outermost. In rev-vdW-DF2 it had the lowest surface energy of 15 endings of 5 low-index faces that aren't polar, each in its smallest cell, at chemical potentials midway between those of the film's equilibria with its two neighbouring solids. In rev-vdW-DF2's tests of this slab with Cl, CO and an adatom, a finer k-mesh than the energies' moved an energy of adsorption by up to 0.008 eV (0.5%), a wider cell (where the site was the same) by 0.005 eV (0.3%), and more held layers by 0.05 eV (3.1%), where the percentages are of those energies' mean size.", "method": "Plane-wave PAW DFT in our DFT code. rev-vdW-DF2 made the structures and vibrations, from starts that learned potentials proposed, and r²SCAN+rVV10, optB88-vdW and RPBE are single points on those structures. optB88-vdW is close kin to rev-vdW-DF2, so their agreement shows little, and RPBE has no dispersion, so it binds large fragments too weakly. A star marks what is adsorbed. Each fragment is alone in its cell on a clean face, where a film that grows is crowded and rough. Energies are electronic, with no zero-point energy unless they say so. The slab is Mo48Si24, with its lowest 32 atoms held, in a cell of 1.35 nm² by 25 Å, with a dipole correction. Its k-mesh is 2×2 shifted for structures and 3×3 shifted for energies, which are extrapolated from a Gaussian smearing of 0.2 eV. Each energy had a search for lower electronic states. rev-vdW-DF2's also tested for a magnet, and the other methods have spin only where it found one. Wavenumbers are with the slab held still, so by the reduced mass the stretch of a bond to one of its atoms is too low, by up to about half where that atom is much the lighter. Reactants and products are each at their lowest found, and apart, from runs that aren't among those timed here. Atoms count as bonded within 1.22 times the sum of their covalent radii plus 0.1 Å, and hollows of different stacking aren't told apart.", "search": "The learned potential PET-MAD began 18 scans and 40 guesses with the bonds half made, and refined the lowest, which it also tried at 24 other places. Another learned potential climbed from 32 copies of the lowest tops. DFT tried 4 of the lowest paths, and a lower one may exist. Moves between sites and conformers are taken to be faster than the step. One calculator jumped between all these structures, which is the likely cause of any warning on its trajectory's energy.", "known_errors": ["Against 15 barriers of small molecules on Ru, Rh, Ir and NiAl, derived from measurements (three are those of functionals that match molecular beams, one of them RPBE), the mean absolute error was 0.41 eV (46% of the mean size) in rev-vdW-DF2, 0.50 (55%) in r²SCAN+rVV10, 0.35 (39%) in optB88-vdW and 0.16 (18%) in RPBE. On average rev-vdW-DF2 put the 7 from the gas 0.56 eV (77%) too low, the 5 splittings on the surface 0.29 eV (31%) too low and the 3 recombinations 0.28 eV (22%) too high. In rev-vdW-DF2, 29 differences between them of over 0.2 eV (0.87 on average) were 58% off, and 86% had the right sign. So rev-vdW-DF2 missed our pass mark (0.2 eV and 25%, with differences under 50% off and 85% right in sign). RPBE met it. Trends between faces are barely tested. No measured case had a halogen, a precursor or a large ligand, or was on Mo or a silicide.", "A random 162 steps were searched again on PET-MAD alone, about three times as hard and from another seed. In rev-vdW-DF2 its top was over 0.1 eV lower (about 14% of a typical barrier) in 24, and that much higher in 11. Only 10 of the lower ones were converged saddles that lead to the products, and those were at most 0.5 eV lower.", "As a test of the program alone, VASP made r²SCAN+rVV10 single points on the same structures for 1099 steps of smaller fragments without spin. Its barriers differed from our DFT code's by a mean 0.004 eV (0.6% of their mean size), and by at most 0.03."], "outcome": "The top is a saddle that was converged on DFT's forces, with a negative curvature along its mode. DFT relaxations from its two sides gave the structures before and after it. Those could stop at 0.05 eV/Å, so either may be a shelf and no true minimum.", "top_above_the_reactants_eV": {"rev-vdW-DF2": 1.37, "r²SCAN+rVV10": 1.53, "optB88-vdW": 1.42, "RPBE": 1.53, "range": "0.16 eV, 11% of their mean size (0.16 eV without RPBE)"}, "reaction_energy_eV": {"rev-vdW-DF2": 0.37, "r²SCAN+rVV10": 0.33, "optB88-vdW": 0.39, "RPBE": 0.17, "range": "0.22 eV, 70% of their mean size (0.06 eV without RPBE)", "signs": "agree"}, "rates": {"about": "By transition-state theory, at kT/h over the highest in free energy of the top and the two sides, with no tunnelling, diffusion or count of equivalent paths. Where two fragments meet, a constant is per site, and is to be multiplied by both coverages. The adsorbate's atoms vibrate harmonically on a rigid slab, with imaginary modes and those under 50 cm⁻¹ raised to that, which understates the entropy of what is loosely bound.", "°C": [200, 300, 400], "forward": {"rev-vdW-DF2_zero_point_change_to_the_top_eV": -0.04, "rev-vdW-DF2_prefactor_over_the_top_at_300_°C_per_s": "3.2e+12", "log10_rate_constant_per_s": {"rev-vdW-DF2": [-1.7, 0.8, 2.6], "r²SCAN+rVV10": [-3.4, -0.6, 1.4], "optB88-vdW": [-2.2, 0.4, 2.2], "RPBE": [-3.4, -0.6, 1.4], "range": [1.7, 1.4, 1.2], "range_without_RPBE": [1.7, 1.4, 1.2]}}, "backward": {"rev-vdW-DF2_zero_point_change_to_the_top_eV": -0.03, "rev-vdW-DF2_prefactor_over_the_top_at_300_°C_per_s": "1.3e+12", "log10_rate_constant_per_s": {"rev-vdW-DF2": [1.8, 3.6, 4.9], "r²SCAN+rVV10": [-0.4, 1.8, 3.4], "optB88-vdW": [1.4, 3.3, 4.6], "RPBE": [-2.1, 0.4, 2.2], "range": [3.9, 3.2, 2.7], "range_without_RPBE": [2.2, 1.8, 1.5]}}}, "in_rev-vdW-DF2": {"apart": {"SiICH3*": "Si to 1 Mo and 1 Si; I to 1 Mo", "CH3*": "C to 1 Si", "SiI*": "Si to 2 Mo and 2 Si"}, "along_the_path": {"before": {"eV_against_the_top_on_the_structures_mesh": -1.36, "parting_C1–Si5_Å": 1.89, "bonded": "Si to 1 Mo and 1 Si; I to 1 Mo"}, "top": {"eV_against_the_top_on_the_structures_mesh": 0.0, "parting_C1–Si5_Å": 2.34, "bonded": "C to 1 Si; Si to 2 Mo and 1 Si; I to 1 Mo"}, "after": {"eV_against_the_top_on_the_structures_mesh": -0.71, "parting_C1–Si5_Å": 3.56, "bonded": "C to 1 Si; Si to 2 Mo and 1 Si; I to 1 Mo"}}, "at_the_top": {"bonds_to_the_slab_Å": {"C1–Si(s)": [2.14], "Si5–Si(s)": [2.44], "Si5–Mo(s)": [2.5, 2.98], "I6–Mo(s)": [2.92]}, "own_bonds_Å": {"C1–H2": 1.1, "C1–H3": 1.11, "C1–H4": 1.1, "C1–Si5": 2.34, "Si5–I6": 2.69}, "bader_charge_e": -0.47, "bader_charges_e": {"C1": -0.62, "H2": 0.03, "H3": 0.06, "H4": 0.04, "Si5": 0.36, "I6": -0.34}, "work_function_eV": {"clean": 4.7, "with_it": 4.45}, "d_band_centre_of_the_bonded_atoms_when_clean_eV": -0.28, "largest_move_of_a_slab_atom_Å": 0.16, "wavenumbers_cm-1": "228i 41 48 89 136 158 189 210 291 350 648 720 1184 1359 1388 2886 2962 3023", "structure_Å": "C1 0.00 0.00 2.13; H2 -0.54 0.92 2.41; H3 -0.75 -0.75 1.83; H4 0.50 -0.45 3.00; Si5 2.08 0.98 1.69; I6 3.27 -1.32 2.43; Si(s) 0.56 -0.03 0.07; Mo(s) 3.04 -0.85 -0.45; Mo(s) 2.18 2.14 -0.52"}}, "run_times": ["a search for a fragment's poses with the learned potential PET-MAD (78 atoms): 408 s on 16 vCPUs (AMD EPYC).", "a search for a step's saddles with the learned potential PET-MAD (78 atoms): 1,047 s on 16 vCPUs (AMD EPYC).", "rev-vdW-DF2 search for a saddle and its ends in our DFT code, with the learned potential PET-MAD choosing the steps, 2 runs (78 atoms): 717 to 810 s each on 16 vCPUs (AMD EPYC).", "rev-vdW-DF2 relaxation of a slab in our DFT code (72 atoms): 31 s on 16 vCPUs (AMD EPYC).", "rev-vdW-DF2 single point on a slab in our DFT code, with a search for lower electronic states, 3 runs (72 to 78 atoms): 15 to 651 s each on 16 vCPUs (AMD EPYC, Intel Xeon).", "r²SCAN+rVV10 single point on a slab in our DFT code, with a search for lower electronic states, 2 runs (72 to 78 atoms): 108 to 269 s each on 16 vCPUs (AMD EPYC, Intel Xeon).", "optB88-vdW single point on a slab in our DFT code, with a search for lower electronic states, 2 runs (72 to 78 atoms): 43 to 58 s each on 16 vCPUs (AMD EPYC).", "RPBE single point on a slab in our DFT code, with a search for lower electronic states, 2 runs (72 to 78 atoms): 35 to 41 s each on 16 vCPUs (AMD EPYC).", "searches for saddles and their ends with a learned potential, and not DFT (78 atoms): 24 s on one shared H100.", "rev-vdW-DF2 force constants of an adsorbate by finite differences in our DFT code (78 atoms): 817 s on 16 vCPUs (Intel Xeon)."]}